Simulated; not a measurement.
{"formula": "Ba6Te3SeS2", "space_group": "C2/m", "property": "point defect", "of": {"defect": "Ba vacancy", "site": ["Ba", "8j", 0.246, 0.3306, 0.73]}, "method": {"name": "DD-RSH-CAM supercell at one k-point, with the atoms held where r²SCAN+rVV10 left them after a search in PBEsol, and corrected for its size", "program": "VASP 6.6.1, with our DFT code for the band gap and the permittivities, and pydefect 0.10.1 for the correction"}, "notes": ["Charges from +4 to −2 were calculated, in a supercell of 48 atoms whose images lie 12.6 Å apart. There, at one mean-value k-point, away from Γ, VASP relaxed 60 defect structures with PBEsol, and then, with r²SCAN+rVV10, the best at each charge that the defect held. A relaxation stops, often at its first step in the second functional, once it is predicted to gain under 4 meV more in the first or 8 meV in the second, and that gain is counted. One that runs out of steps may have up to 50 meV left. The size correction (after Kumagai and Oba) uses a static permittivity of 12.1 to 12.3 by axis. Of two sites it is on the one that is lowest at a charge of −2, by 0.03 eV in PBEsol. Its other charges were started only there, and on another site its levels may differ.", "The remaining notes are on the crystal's structure and ground state.", "The gap in r²SCAN+rVV10 is typically 20 to 30% too narrow, by our tests.", "With spin–orbit coupling a gap in r²SCAN+rVV10 is usually too narrow, so it needn't be nearer the real one than the gap without."], "caution": "Some of these results are doubtful; see the notes after them.", "structure": {"cell": {"a": 8.233, "b": 14.259, "c": 8.277, "beta": 109.37}, "sites": [["Ba", "4i", 0.2376, 0, 0.729], ["Ba", "8j", 0.246, 0.3306, 0.73], ["Te", "2a", 0, 0, 0], ["Te", "4g", 0, 0.3351, 0], ["Se", "2d", 0, 0.5, 0.5], ["S", "4h", 0, 0.167, 0.5]], "relaxed_in": "r²SCAN+rVV10", "starting_structure": "a calculated one from the Alexandria database"}, "values": {"host_band_gap_eV": 2.88, "stable_charges": [4, 2, 0, -2], "transition_levels": [{"charges": "+4/+2", "above_valence_band_eV": 0.12, "below_conduction_band_eV": 2.75}, {"charges": "+2/0", "above_valence_band_eV": 0.9, "below_conduction_band_eV": 1.98}, {"charges": "0/-2", "above_valence_band_eV": 1.01, "below_conduction_band_eV": 1.87}]}, "ground_state": {"method": "r²SCAN+rVV10", "program": "our DFT code", "energy_above_hull_meV_per_atom": 26, "magnetic_order": "none"}, "notes_on_the_results": {"notes": ["VASP then ran DD-RSH-CAM on eight of the defect's structures and on the perfect cell, with the atoms held. Those are the states that were stable in r²SCAN or might become so, and the hybrid hasn't tested any other charge. The valence-band top is the perfect cell's highest level, moved by r²SCAN's step from its k-point to the true top, and the gap of 2.9 eV is DD-RSH-CAM's by our DFT code. These values leave out spin–orbit coupling, which narrows the ground state's gap by 0.23 eV. DD-RSH-CAM's share of exact exchange falls from 100% at short range to 20% at long range, which is the inverse of the crystal's electronic permittivity, and is half way between at 0.4 Å.", "As the Fermi level rises through the gap, the defect's charge goes from +4 to +2, then 0, then −2. (+4/+2) lies 0.12 eV above the valence-band top and 2.75 eV below the conduction-band bottom. It takes more than one electron at once (negative U), and there the charge +3 lies 0.20 eV higher. (+2/0) lies 0.90 eV above the valence-band top and 1.98 eV below the conduction-band bottom. It takes more than one electron at once (negative U), and there the charge +1 lies 0.14 eV higher. (0/−2) lies 1.01 eV above the valence-band top and 1.87 eV below the conduction-band bottom. It takes more than one electron at once (negative U), and there the charge −1 lies 0.18 eV higher.", "Counting from the valence-band top, the study from r²SCAN+rVV10's energies, in HSE06's gap of 2.3 eV, has (+2/−1) at 0.55 eV; (−1/−2) at 0.88 eV. That puts (+2/−1) 1.80 eV and (−1/−2) 1.47 eV below HSE06's conduction-band bottom. That study's energy at a charge of −1 isn't plain r²SCAN's, whose self-interaction tends to spread a carrier. The trapped hole's energy is taken from its orbital, as calculated in the same structure without that carrier.", "At a charge of −2, its 2 nearest S (at first 3.26 Å away) move about 0.25 Å outwards, its nearest Se (at first 3.32 Å away) moves about 0.15 Å outwards, and its 3 nearest Te (at first 3.44 to 3.48 Å away) move about 0.05 Å outwards. At a charge of 0, one Te atom nearby moves 1.2 Å towards the site, and then has 1 Te at 2.82 Å, while one other Te atom moves 1.0 Å towards the site. At a charge of +2, one Te atom nearby moves 3.0 Å, into the empty site, and then has 2 Te at 2.85 to 2.97 Å and 1 Se at 3.15 Å. At a charge of +4, one Te atom nearby moves 3.8 Å, into the empty site, and then has 1 S at 2.43 Å, 2 Te at 2.91 to 3.00 Å and 1 Se at 2.99 Å.", "With self-interaction taken out, the study in r²SCAN traps a hole 0.88 eV from the valence-band top, at a charge of −1. Methods can differ by half an eV or more on such a carrier, even on one structure.", "At a charge of 0 or above, the vacancy's holes can bond the anions around it in many ways. So further starting structures brought those anions together, or moved one towards the empty site. The most promising new structures, if any, were also relaxed in r²SCAN+rVV10, and count where it finds them clearly lower. A still lower one isn't ruled out. That near the valence-band top, and at so high a charge, (+4/+2) may not lie in the gap at all, given the error of the correction for the cell's size.", "At a charge of +2 and +4 it has in effect become Te on Ba's site beside a vacancy of Te. No barrier to that change was calculated, so a plain vacancy may persist, with other levels. Only the nearest neighbours are listed, so longer bonds may be left out."], "on_the_method": {"known_error": "This sort of defect wasn't checked systematically, but donors' levels deeper than 0.1 eV were 0.4 eV from measured ones on average, and anion vacancies' 0.2 eV."}}, "run_times": {"this_property": ["Our DFT code, r²SCAN DFPT permittivity and Born charges with their ground state (12 atoms, 32 k-points, further k-points of its own for the field's response): 34 s on 16 vCPUs (AMD EPYC).", "Our DFT code, RPA@r²SCAN dielectric matrix at one q-point with its ground state (12 atoms, 1 k-point, 1,912 empty bands, 150 eV screening cutoff): 40 s on 16 vCPUs (Intel Xeon).", "Our DFT code, DD-RSH-CAM single point (12 atoms, 3×3×3 k-mesh): 2.4 min on 16 vCPUs (Intel Xeon).", "Our DFT code, DD-RSH-CAM's screened stand-in single point with band energies (12 atoms, 3×3×3 k-mesh, bands at 3 k-points): 2.1 min on 16 vCPUs (AMD EPYC).", "Our DFT code, r²SCAN single point, 2 runs (12 atoms): 15 s (3×3×3 k-mesh) and 36 s (100 k-points) on 4 vCPUs (AMD EPYC).", "Our DFT code, r²SCAN single point with band energies, 3 runs (12 atoms, 3×3×3 k-mesh): from 11 s (bands at 47 k-points) to 21 s (bands at 75 k-points) on 16 vCPUs (AMD EPYC), summing to 43 s.", "Our DFT code, HSE06 single point with band energies (12 atoms, 3×3×3 k-mesh, bands at 3 k-points): 3.8 min on 16 vCPUs (Intel Xeon).", "Our DFT code, r²SCAN single point with band energies (12 atoms, 36 k-points, bands at 4 k-points): 29 s on 4 vCPUs (Intel Xeon).", "Our DFT code, r²SCAN DFPT Γ-point phonons, permittivity and Born charges with their ground state (12 atoms, 32 k-points, further k-points of its own for the field's response): 98 s on 16 vCPUs (Intel Xeon).", "pydefect, finite-size charge corrections, 67 runs: 1 to 4 s each on 4 vCPUs, summing to 2.4 min.", "Its runs, timed or not, include those on the perfect crystal, and the semilocal search for the defect's structures."]}}